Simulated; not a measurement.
{"formula": "AgBiSbS4", "space_group": "Imma", "property": "optical response and colour of a metal", "method": {"name": "r²SCAN+rVV10", "program": "dft", "known_error": "In our tests on 21 metals, its reflectance near 633 nm missed the measured one by 4 percentage points in the median, but by 19 to 28 in copper, TiN and AuAl₂, and in an earlier test by 38 in VN."}, "notes": ["The spectrum is that of independent particles, without local fields or spin–orbit coupling. The free electrons' damping isn't calculated, but taken as 0.1 eV. The transitions between bands are smeared by 0.1 eV, and their lifetimes, which would smooth peaks and dips, are left out.", "A reflectance is a flat surface's at normal incidence, and the colour is that of its mirror reflection in daylight. They and ε are means over polarisations. The film is free-standing and has that mean ε, and the sunlight is AM1.5G. The sphere is far smaller than the wavelength, and a value for a range is a mean over photon energy.", "The lowest plasmon is taken as the first energy at which ε₁ rises through zero with an ε₂ under 2, or under 5 if that zero is sharp. The strongest peak of energy loss can lie far higher. Over 8 eV ε₁ often grazes zero, so the plasmon can be many eV wide, and another zero could have counted. Its energy hasn't been tested against measurement."], "structure": {"cell": {"a": 7.714, "b": 7.975, "c": 11.218}, "sites": [["Ag", "4e", 0, 0.25, 0.6299], ["Bi", "4a", 0, 0, 0], ["Sb", "4c", 0.25, 0.25, 0.25], ["S", "8h", 0, 0.0162, 0.2523], ["S", "8i", 0.2471, 0.25, 0.4839]], "relaxed_in": "r²SCAN+rVV10", "starting_structure": "a calculated one from the Alexandria database"}, "values": {"unscreened_plasma_energy_of_free_electrons_eV": 1.95, "least_unscreened_plasma_energy_over_polarisations_eV": 1.79, "polarisation_of_plasmon_and_onset": "along a", "lowest_plasmon_eV": 16.75, "interband_onset_eV": null, "reflectance_percent": {"450 nm": 39, "550 nm": 33, "633 nm": 31, "650 nm": 31}, "permittivity_at_633_nm": {"ε1": 12, "ε2": 2.8}, "interband_ε2": {"0.5 eV": 5.2, "0.75 eV": 4.7, "1 eV": 0.78, "1.25 eV": 1.7, "1.5 eV": 1.6, "2 eV": 2.7, "3 eV": 10, "5 eV": 11}, "colour_CIELAB": {"L*": 64, "a*": -1, "b*": -7, "C*": 7}, "sunlight_absorbed_by_an_opaque_piece_percent": 69, "daylight_through_a_10_nm_film_percent": 54, "width_of_hyperbolic_range_eV": 0.0, "absorption_of_a_small_sphere_in_water_um2_per_um3": {"400 to 700 nm": 4.4, "700 to 1350 nm": 1.6}, "mean_interband_ε2_from_800_to_2500_nm": 2.4}, "ground_state": {"method": "r²SCAN+rVV10", "program": "dft", "energy_above_hull_meV_per_atom": 70, "magnetic_order": "none"}, "notes_on_the_results": {"notes": ["The free electrons' plasma energy is 1.95 eV (2.1 along a, 2.0 along b and 1.8 along c). The plasmon is given for light polarised along a, where the crystal conducts best. That polarisation's ε₁ first rises through zero at 0.61 eV, but with an ε₂ of 3.9 that is too damped to count as a plasmon. With such a loss a zero counts only if its width is under a fifth of its energy, and this one's width is 0.18 eV, which depends on the assumed damping. The lowest zero that is sharp, or has little loss, is the plasmon at 16.75 eV.", "Up to 8 eV, the mean ε₂ of the transitions between bands has a local peak of 17 at 4.0 eV. For light polarised along a, the ε₂ of the transitions between bands is already over 1 at 0.3 eV, the lowest energy that is looked at, so no onset is given. A clear window, in which it stays under 1 just above the plasmon, is looked for only where the plasmon lies under 5 eV.", "Between 0.5 and 5 eV, a small sphere of it in water absorbs with its most prominent peak at 0.56 eV, where its cross-section for each volume is 8.7 μm² per μm³ and ε is −2.9 + 4.1i for the polarisation that absorbs most. By 5 eV that cross-section has risen further, to 48. The sphere's plasmon needs ε₁ near −3.5 and a small ε₂.", "From 7.08 eV to 7.63 eV, ε₁ is negative for one polarisation and positive for another, and that is the widest of several such stretches. But to count as hyperbolic it has to be larger in size than ε₂ in both, and no such range is 0.05 eV wide. Within that stretch it comes nearest at 7.44 eV, where ε is 0.25 + 4.0i along a, −0.84 + 3.1i along b and −0.66 + 3.9i along c."]}, "run_times": {"this_property": ["r²SCAN+rVV10 single point with independent-particle optics (14 atoms, 192 k-points, 96 empty bands): 7.1 min on 16 vCPUs (AMD EPYC)."]}}